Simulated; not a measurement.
{"formula": "K3Ta(O2)4", "space_group": "I-42m", "property": "band gap under pressure", "method": {"name": "r²SCAN, from cells of slightly less and more volume with the shape and atoms relaxed, at 0 K", "program": "dft", "known_error": "In our tests of r²SCAN on nine mostly stiff crystals without moments, the gap's dE/d ln V was on average 1.0 eV from the measured one and its dE/dP 7 meV per GPa, though a soft crystal's error per GPa can be many times that."}, "notes": ["The slopes leave out spin–orbit coupling, which can change them.", "The remaining notes are on the crystal's structure and ground state.", "In a wide-gap oxide of Ti, V, Nb, Ta, Mo or W, the gap in r²SCAN is typically 0 to 15% below the measured edge of absorption, by our tests."], "structure": {"cell": {"a": 6.811, "c": 7.763}, "sites": [["K", "2a", 0, 0, 0], ["K", "4d", 0, 0.5, 0.25], ["Ta", "2b", 0, 0, 0.5], ["O", "8i", 0.1399, 0.1399, 0.3095], ["O", "8i", 0.2127, 0.2127, 0.4796]], "relaxed_in": "r²SCAN", "starting_structure": "a calculated one from the Materials Project"}, "values": {"gap_slope_with_pressure_meV_per_GPa": 55.6, "gap_slope_with_log_volume_eV": -2.04, "least_direct_gap_slope_with_log_volume_eV": -2.36, "hydrostatic_bulk_modulus_GPa": 36.7}, "ground_state": {"method": "r²SCAN", "program": "dft", "energy_above_hull_meV_per_atom": 122, "band_gap_eV": 3.95, "band_gap_with_spin_orbit_eV": 3.95, "magnetic_order": "none"}, "notes_on_the_results": {"notes": ["With 2% less and more volume (steps of 0.02 in ln V), and the shape and atoms relaxed, the pressure changes by +0.78 and −0.69 GPa, which is a bulk modulus of 36.7 GPa. Each 1% of volume changes a by 0.23% and c by 0.54%.", "The r²SCAN gap changes by +41 meV when squeezed and by −41 meV when stretched, so dE/d ln V is −2.04 eV and dE/dP is 55.6 meV per GPa.", "The least direct gap changes by +48 meV when squeezed and by −47 meV when stretched, so its dE/d ln V is −2.36 eV and its dE/dP is 64.4 meV per GPa."]}, "run_times": {"this_property": ["r²SCAN relaxation in a fixed cell, 5 runs (12 atoms, 6×6×6 k-mesh): from 6 s (1 step) to 14 s (4 steps) on 16 vCPUs (AMD EPYC), summing to 48 s.", "r²SCAN single point with band energies, 3 runs (12 atoms, 75 k-points, bands at 40 k-points): 14 s each on 4 vCPUs (AMD EPYC), summing to 42 s.", "Together these used 16 vCPU-minutes."]}}